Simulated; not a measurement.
{"formula": "CaBiNiO(PO4)2", "space_group": "Pnma", "property": "a calculation that gave no result", "of": {"calculation": "a hybrid functional", "settings": {"hybrid": "HSE06"}}, "method": {"name": "a hybrid functional, for the crystal as relaxed in r²SCAN+U (U = 2.4 eV on Ni)", "program": "dft"}, "notes": ["The remaining notes are on the crystal's structure and ground state.", "r²SCAN+U can choose the wrong magnetic order, or give one to a crystal that really has none."], "caution": "The crystal's structure or ground state is in some doubt; see the notes after the results.", "structure": {"cell": {"a": 14.661, "b": 6.727, "c": 7.299}, "sites": [["Ca", "4c", 0.2038, 0.25, 0.0995], ["Bi", "4c", 0.1167, 0.25, 0.6346], ["Ni", "4a", 0, 0, 0], ["P", "4c", 0.3179, 0.25, 0.6169], ["P", "4c", 0.4187, 0.25, 0.1404], ["O", "4c", 0.0648, 0.25, 0.8965], ["O", "4c", 0.248, 0.25, 0.452], ["O", "4c", 0.2545, 0.25, 0.7883], ["O", "4c", 0.4812, 0.25, 0.3073], ["O", "4c", 0.4716, 0.25, 0.9602], ["O", "8d", 0.1255, 0.5589, 0.1127], ["O", "8d", 0.149, 0.5734, 0.6415]], "relaxed_in": "r²SCAN+U (U = 2.4 eV on Ni)", "starting_structure": "a calculated one from the Materials Project"}, "ground_state": {"method": "r²SCAN+U", "program": "dft", "energy_above_hull_meV_per_atom": 92, "magnetic_order": "antiferromagnetic"}, "notes_on_the_results": {"notes": ["It could not be settled whether the bands cross in HSE06.", "The remaining notes are on the crystal's structure and ground state.", "In its magnetic order, a distortion shifts atoms by up to 0.02 Å, which is averaged out in the structure that is given.", "The crystal comes out as a metal with its U, which suits insulators: a U favours moments, and an order of charges or orbitals that would open a gap can be missed.", "The ground state leaves out spin–orbit coupling, which would change its few states at the Fermi level."]}, "run_times": {"this_calculation": ["HSE06 single point with band energies, 3 runs (112 atoms, 4 k-points, spin-polarised): from 7.9 min (bands at 3 k-points) to 12 min (bands at 4 k-points) on 32 vCPUs (Intel Xeon), summing to 30 min.", "PBEsol+U single point, 2 runs (112 atoms, 2 k-points, spin-polarised): 71 s to 1.8 min each on 4 vCPUs (Intel Xeon).", "PBEsol+U search for the lowest filling of the orbitals (112 atoms, 2 k-points, spin-polarised, light settings): 81 s on 16 vCPUs (AMD EPYC).", "Together these used 17 vCPU-hours."]}}